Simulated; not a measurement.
{"formula": "GdMg3", "space_group": "Fm-3m", "property": "relaxed structure and formation energy", "method": {"name": "r²SCAN", "program": "dft", "known_error": "On alloys and other crystals with few anions or none in our tests, it missed measured formation enthalpies by 0.05 eV per atom and volumes by 1.5% on average. Its competing phases and elements may have used one too. Put on one zero, their energies agreed within 0.13 meV per atom in nine of ten, but about one magnetic run in fifty ended in another state."}, "notes": ["A learned potential took the relaxation's first steps, and DFT finished it. No distortion of lower symmetry was looked for, except any that an order of spins or orbitals brings, so the crystal may be unstable against one.", "The hull is built from a list of measured and predicted phases of these elements, in the same method. Most of those were relaxed by a learned potential and then loosely by DFT, which in a few left the potential's cell as it was.", "The states at the Fermi level are averaged over about 0.1 eV.", "A label such as Mg1 counts that element's sites, in the structure's order.", "The formation energy is relative to ferromagnetic hcp Gd and hcp Mg.", "A real form can lie above another if it is made at high pressure or temperature. DFT can also misrank two forms, as r²SCAN puts rutile above anatase, and hcp Co above bcc.", "r²SCAN can choose the wrong magnetic order in a metal."], "caution": "Some of these results are doubtful; see the notes after them.", "values": {"formation_energy_eV_per_atom": -0.101, "energy_above_hull_meV_per_atom": 17, "cohesive_energy_eV_per_atom": 2.39, "band_gap_eV": 0.0, "states_at_fermi_level_per_eV_per_atom": 0.36, "unenhanced_sommerfeld_coefficient_mJ_per_K2_per_mol_of_atoms": 0.85, "density_g_per_cm3": 3.88, "volume_Å3_per_atom": 24.64, "magnetic_order": "antiferromagnetic", "kind_of_order_is_decided_in_this_method": true, "net_moment_μB_per_formula_unit": 0.0, "dimensions_of_bonding": 3, "is_polar": false, "nearest_neighbours_Å": {"Gd–Mg": 3.18, "Mg–Mg": 3.18}, "neighbours": {"Gd": "14 Mg (8 at 3.18 and 6 at 3.67 Å)", "Mg1": "8 Mg at 3.18 Å and 6 Gd at 3.67 Å", "Mg2": "4 Gd at 3.18 Å and 10 Mg (4 at 3.18 and 6 at 3.67 Å)"}, "lowest_mixture_of_other_formulas": [{"formula": "GdMg2", "space_group": "Fd-3m", "share_of_atoms": 0.75, "formation_energy_eV_per_atom": -0.111, "structure_is_from": "the Materials Project"}, {"formula": "Mg", "share_of_atoms": 0.25}], "energy_above_that_mixture_meV_per_atom": -17}, "measured": ["Measured at an unlisted temperature: a = 7.310 Å (Voprosy Teorii i Primeneniya Redkozem Metal., Akad. Nauk SSSR 1963, 116, 1964; COD 1523327). The relaxed volume is 0.9% larger.", "Measured: volume 24.41 Å³/atom (diffraction)."], "structure": {"cell": {"a": 7.333}, "sites": [["Gd", "4a", 0, 0, 0], ["Mg", "4b", 0.5, 0.5, 0.5], ["Mg", "8c", 0.25, 0.25, 0.25]], "relaxed_in": "r²SCAN", "before_relaxation": {"source": "a measured one from the Crystallography Open Database", "space_group": "Fm-3m", "cell": {"a": 7.31}, "sites": [["Gd", "4a", 0, 0, 0], ["Mg", "4b", 0.5, 0.5, 0.5], ["Mg", "8c", 0.25, 0.25, 0.25]]}}, "notes_on_the_results": {"notes": ["The crystal lies 17 meV per atom above another structure of this formula, one built by analogy with a form of TmMg₃, in space group Pm-3m. That structure has a formation energy of −0.118 eV per atom and 25.7 Å³ per atom, and is listed with 4 atoms in its primitive cell. On its own mesh of k-points, that structure's gap is zero in r²SCAN.", "The relaxed crystal is itself among the listed phases, one from the Materials Project, and the Materials Project or the COD lists a sample in its space group.", "In its magnetic order, a distortion strains the crystal by up to 0.3%, which is averaged out in the structure that is given."]}, "run_times": {"relaxation_and_ground_state": ["r²SCAN single point, 6 runs (spin-polarised): from 4 s (4 atoms, 432 k-points, light settings) to 11 s (8 atoms, 256 k-points, light settings) on 4 vCPUs (AMD EPYC), summing to 45 s.", "r²SCAN single point, 2 runs (spin-polarised): 8 s (16 atoms, 128 k-points, light settings) and 9 s (8 atoms, 500 k-points) on 16 vCPUs (AMD EPYC).", "r²SCAN relaxation (4 atoms, 7×7×7 k-mesh, spin-polarised, 4 steps): 8 s on 4 vCPUs (AMD EPYC).", "r²SCAN relaxation, 2 runs (spin-polarised, 4 steps): 13 s (4 atoms, 13×13×13 k-mesh) and 20 s (8 atoms, 500 k-points) on 16 vCPUs (AMD EPYC).", "r²SCAN single point with band energies (8 atoms, 500 k-points, bands at 150 k-points, spin-polarised): 13 s on 16 vCPUs (AMD EPYC).", "Together these used 20 vCPU-minutes."]}}